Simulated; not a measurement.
{"title": "The residual resistivity of Ni3Al (L12) with vacancies on sites of Ni, 5.8 for each 100 of all its sites, which is 8% of its Ni sites", "composition, at.%": {"Al": 26.5, "Ni": 73.5}, "the perfect crystal": "Ni3Al (L12), Pm-3m (221)", "series": ["The residual resistivity of Ni3Al (L12) with vacancies on sites of Ni", "The residual resistivity of Ni3Al (L12) with defects, about 6 for each 100 of all the crystal's sites", "The residual resistivity of aluminides with vacancies on sites of the other element, about 6 for each 100 of all the crystal's sites"], "method": "The Kubo–Greenwood formula, summed by our own script on the levels and velocities of plane-wave PAW DFT in VASP 6.6.1, in PBEsol, r²SCAN and LDA, all on structures that PBEsol relaxed at 400 eV on 2×2×2 k-points. Each method has one self-consistent run on each cell, on 8 other inequivalent k-points, at 400 eV, with a Gaussian smearing of 0.1 eV and the PBE PAW datasets Al and Ni. The moments are collinear and began parallel, but were free to turn over, and no other magnetic order was tried. Each spin's resistivity is fitted alone, and the two are combined in parallel, as if no spin flipped. PBEsol comes first, since r²SCAN tends to overestimate metals' moments. Since weak moments are easily lost, each run's charge first settled without spin, and moments of 0.4 μB on each Ni then had 20 steps of plain mixing, before Pulay's. The atoms' relaxation lacked that care, and may have had smaller moments or none. A periodic cell conducts perfectly by itself, so each one's conductivity, as a mean over directions, was summed with an added scattering rate η of 0.1 to 0.5 eV (a Lorentzian's half width), and fitted to 1/(ρ + aη) + cη. The result is the cells' mean ρ, and the extrapolation is our own. The atoms are at rest, so it leaves out phonons, as well as grain boundaries, surfaces, spin–orbit coupling and localisation beyond the cell.", "structures found by": "Three supercells of different shapes each had 52 Al and 156 Ni sites. In each, 12 random Ni atoms were taken out. Each cell was shaken and relaxed on the learned potential PET-MAD, and PBEsol then relaxed its atoms and its cell. The disorder is frozen in, and wasn't annealed. We didn't calculate whether the crystal would hold so much, or would hold it in this form, so a real film may instead have other defects, clusters or a second phase.", "our tests": "We compared about 680 of our results with about 3 defects for each 100 sites, in PBEsol, with the dilute limit by another method and program, which they needn't match exactly. In hosts with ample carriers, about 530 defects with no spin gave a median of 0.99 times that limit, with four fifths between 0.78 and 1.22 times, and all between 0.3 and 2.5. Another 70 weak scatterers, whose limit is under 5 µΩ·cm, gave 0.8 to 2.3 times, and 34 that were run with spin 0.2 to 1.9. In semimetals and other hosts with few carriers, 46 gave 0.1 to 3.3 times. That leaves out the cases that we call unresolved and ten whose guests lay in another place, and no larger amount was compared. The functionals share these errors, so their spread is no bound on them.", "lab check": "This method narrowly passed its lab check on crystals. r²SCAN (or PBEsol, for three with moments) was off by a factor of 1.32 on average, where our limit for passing is 1.35, against the measured residual resistivities of 21 crystals with 2 to 26% of vacancies or solutes. It gave 0.6 to 1.3 times the measured value, but 3.5 times for one nitride whose perfect crystal is unstable. It put in the right order all ten pairs that differ only in amount, and whose measured values differ by over 20%. None had interstitials or exchanged atoms, and none was of NiAl, TiN, Ru, Mo, Rh or Ir.", "doubts": ["Its moments began parallel, and its electrons' spins never flip. Unaligned moments or spin–orbit coupling could raise the value. r²SCAN tends to overestimate metals' moments.", "Some of these results are doubtful; see the notes after them."], "results": {"PBEsol": {"the residual resistivity, in µΩ·cm": 38.7, "the same from each cell alone, µΩ·cm": [36.2, 43.2, 36.9], "the same from η of 0.2 to 0.6 eV, µΩ·cm": 45.1, "the same for each spin alone, along the starting moments and against them, as a mean over the cells with spin, µΩ·cm": [68, 91], "the same for the perfect crystal, which should give zero, µΩ·cm": 3.1, "the perfect crystal's for each spin alone, µΩ·cm": [5.5, 7.1], "the perfect crystal's states there": 0.9}, "r²SCAN": {"the residual resistivity, in µΩ·cm": 38.7, "the same from each cell alone, µΩ·cm": [35.8, 39.6, 40.6], "the same from η of 0.2 to 0.6 eV, µΩ·cm": 47.2, "the same for each spin alone, along the starting moments and against them, as a mean over the cells with spin, µΩ·cm": [56, 130], "the same for the perfect crystal, which should give zero, µΩ·cm": 2.1, "the perfect crystal's for each spin alone, µΩ·cm": [3.9, 4.8], "the perfect crystal's states there": 0.55}, "LDA": {"the residual resistivity, in µΩ·cm": 37.9, "the same from each cell alone, µΩ·cm": [36.2, 42.6, 34.9], "the same from η of 0.2 to 0.6 eV, µΩ·cm": 43.6, "the same for each spin alone, along the starting moments and against them, as a mean over the cells with spin, µΩ·cm": [73, 79], "the same for the perfect crystal, which should give zero, µΩ·cm": 4.2, "the perfect crystal's for each spin alone, µΩ·cm": [8.0, 8.7], "the perfect crystal's states there": 1.2}}, "the methods' range, as % of their mean": 2, "the resistivity over the number of defects for each 100 of all the sites, µΩ·cm": {"PBEsol": 6.7, "r²SCAN": 6.7, "LDA": 6.6}, "the relaxed cells, in PBEsol": {"density, g/cm³": 7.35, "the perfect crystal's density, g/cm³": 7.77, "swelling over the perfect crystal with as many sites, % by volume (unsure by 0.5 points or more)": -1.4, "the largest principal strain of any cell against the perfect crystal, at equal volumes, % (unsure by up to 2 points)": 0.8, "shortest and typical distance from an atom of the first element to the nearest of the second, Å": {"Al–Al": [3.27, 3.41], "Al–Ni": [2.39, 2.44], "Ni–Ni": [2.4, 2.45]}}, "the first cell": {"vectors, Å": [[-0.003, -10.526, -6.988], [-0.002, -7.011, 10.474], [-14.015, -0.004, 0.0]]}, "notes_on_the_results": {"doubts": ["In r²SCAN a higher range of η moves the value by over 20%.", "The perfect crystal should give zero, but gives 4.2 µΩ·cm in LDA, as the fit can take low transitions between a crystal's own bands for scattering. This value may be too high by about as much.", "Any ferromagnetism of this crystal is weak, depends on the functional, and may not be the real crystal's."]}, "run_times": ["relaxations with the learned potential PET-MAD, and not DFT, 4 runs (196 to 208 atoms): 27 to 43 s each on 4 vCPUs (AMD EPYC, Intel Xeon).", "PBEsol test for moments, in VASP, 4 runs (196 to 208 atoms): 2,523 to 2,977 s each on 32 vCPUs (AMD EPYC, Intel Xeon).", "PBEsol relaxation, in VASP, 4 runs (196 to 208 atoms): 1,809 to 14,512 s each on 32 vCPUs (AMD EPYC, Intel Xeon).", "r²SCAN single point with optical matrix elements, in VASP, 6 runs (196 to 208 atoms): 10,775 to 15,632 s each on 32 vCPUs (AMD EPYC, Intel Xeon).", "PBEsol single point with optical matrix elements, in VASP, 6 runs (196 to 208 atoms): 5,029 to 10,419 s each on 32 vCPUs (AMD EPYC, Intel Xeon).", "LDA single point with optical matrix elements, in VASP, 6 runs (196 to 208 atoms): 4,674 to 9,067 s each on 32 vCPUs (AMD EPYC, Intel Xeon)."]}